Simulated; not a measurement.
{"formula": "LiBa4CuO4(CO3)2", "space_group": "I-42m", "property": "Bader charges", "method": {"name": "r²SCAN, with Bader's analysis of the density", "program": "our DFT code", "known_error": "In our tests on over 100 crystals, our DFT code's and VASP's mean charges of an element differed by 0.01 e in the median, and by about 0.3 e at most, in perchlorates, where our DFT code's match a calculation with all the electrons."}, "notes": ["Sites are numbered by element in the order of the structure's list, and are given only where an element's atoms differ by 0.05 e or more.", "A Bader charge is not an oxidation state: in a salt it's usually smaller, and in an alloy it also counts how the atoms share the space.", "Our own script averages the atoms' charges, and gives any maximum of the density on a bond between two like atoms of a non-metal or metalloid to those atoms.", "The remaining notes are on the crystal's structure and ground state.", "In our tests on oxides and fluorides of Cu or Ag that is beyond divalent, the gap in r²SCAN was typically 45 to 65% narrower than HSE06's, which may itself be too wide."], "structure": {"cell": {"a": 5.761, "c": 15.256}, "sites": [["Li", "2a", 0, 0, 0], ["Ba", "8h", 0, 0.5, 0.1178], ["Cu", "2b", 0, 0, 0.5], ["C", "4e", 0, 0, 0.2262], ["O", "4e", 0, 0, 0.1409], ["O", "8i", 0.1381, 0.1381, 0.2666], ["O", "8i", 0.2269, 0.2269, 0.5015]], "relaxed_in": "r²SCAN", "starting_structure": "a calculated one from the Materials Project"}, "values": {"mean_charges_e": {"Li": 0.92, "Ba": 1.59, "Cu": 1.15, "C": 2.33, "O": -1.31}, "charges_of_unlike_sites_e": {"O1": -1.35, "O2": -1.35, "O3": -1.25}, "mean_basin_volumes_Å3": {"Li": 3.3, "Ba": 22.9, "Cu": 11.5, "C": 2.9, "O": 14.1}}, "ground_state": {"method": "r²SCAN", "program": "our DFT code", "energy_above_hull_meV_per_atom": 0, "magnetic_order": "none"}, "run_times": {"this_property": ["Our DFT code, r²SCAN single point with Bader charges (18 atoms, 147 k-points): 29 s on 4 vCPUs (AMD EPYC)."]}}